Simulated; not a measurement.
{"material": "amorphous SiO₂/largely crystalline HfO₂ with an oxide layer of 50% Ge and 50% Ra", "family": "dipole layers between amorphous silica and largely crystalline hafnia", "design": {"dopant": "Ra", "codopant": "Ge", "share": 50}, "added_cations_1e14_per_cm2": {"Ge": 3.63, "Ra": 3.63}, "method": "Learned potentials made this structure. NEP89 quenched the two films, and PET-MAD relaxed them, and then, with every mass set to 25 u, melted the middle of the stack at 5000 K, held it at 3200 K for 4.5 ps, cooled it to 1400 K in 9 ps and then to 100 K, and relaxed it. r²SCAN at 500 eV (PAW, Γ point, dipole correction) then relaxed it for up to 12 steps, towards 0.12 eV/Å. Atoms tagged 0 stayed where the potentials put them, and those tagged 2 moved as one body. The undoped stacks' and crystalline oxides' values were calculated beforehand in the DFT code, with the same PAW files. A threshold shift is the vacuum step of a blank, which is the same stack with a layer of HfO₂, less this stack's.", "check_against_measurements": "This method missed its check: for six elements, differences between mean shifts were 0.32 V off, where 0.25 was allowed and predicting no change gives 0.44. That supports a large change's direction, and not its size. The other quantities are unchecked. No measured shift was compared for Ge. No measured shift was compared for Ra.", "limits": "There is no silicon channel, gate metal or fixed charge, and the layer was put at the interface by hand. The potentials have no explicit long-range electrostatics. PET-MAD's energies favour large dipoles more than r²SCAN's do, so it probably exaggerates differences between layers. The slab's free faces can set its gap. The melt's height is fixed by an assumed volume for each oxide, which the added thickness mostly repeats.", "note": "This is one small glass. Its step scatters from glass to glass by 0.6 to 1.2 V, depending on the layer, so only the mean of many is a prediction. A state's shares are as the DFT code divides it among the atoms, and another division would give other shares.", "zero_of_the_shifts": "The blank only adds HfO₂ to HfO₂, which should shift nothing, yet its vacuum step lies 0.26 ± 0.05 V from that of the stack with no layer, for an unknown cause. So the zero of these shifts is unsure by about that much, and those from the blank were mostly more negative than the measured ones.", "threshold_shift_of_all_cells_V": {"mean": -0.895, "standard_error": 0.082, "cells": 118, "mean_from_the_stack_with_no_layer": -0.644}, "r2SCAN": {"vacuum_step_hafnia_less_silica_eV": -0.111, "slab_gap_eV": 3.365, "highest_filled_state_shares": {"O": 0.94, "Si": 0.0, "Hf": 0.05, "Ra": 0.01, "Ge": 0.0}, "lowest_empty_state_shares": {"O": 0.6, "Si": 0.03, "Hf": 0.1, "Ra": 0.06, "Ge": 0.21}, "threshold_shift_V": -1.179, "largest_force_left_eV_per_angstrom": 0.049, "dopants": {"Ge": {"effective_coordination_number": 4.18, "oxygen_bond_angstrom": 1.776, "share_of_its_oxygens_on_Si": 0.31, "share_of_its_oxygens_on_Hf": 0.62}, "Ra": {"effective_coordination_number": 5.99, "oxygen_bond_angstrom": 2.844, "share_of_its_oxygens_on_Si": 0.22, "share_of_its_oxygens_on_Hf": 0.74}}, "Si_O_Si_bridges": 45, "oxygens_on_one_Si": 6, "O_O_bonds": 0}, "structure_from_the_learned_potentials": {"cell_angstrom": [10.5, 10.5, 29.0], "elements": "O O O Si O Si Si Si Si O O O Si O O Si O O Si O Si O O Si O Si O Si O Si O O O O O Si O O Si O Si O O O O O O Si O O O O O O O Si O Si Si Si Si O Si O O O O O Si O O O O Hf O Hf Hf O O O O O O O O O Hf Hf O O O Hf O Hf O O O O Hf O Hf O O O Hf O Hf Hf O O O O Hf Hf Hf O Hf Hf O Hf O O O Hf Hf Hf O O O Hf O Hf O O O O O O O O Hf O O O O O Ra O O O O Ge Ge O O Ge Ra O Ge O Ra O O Ra", "tags": "10100111100101111100001100001000111111010101001000010001111010110101010022122122122221112121112222212211211121221221111211112212122111212111122211111111111111111111", "positions_angstrom": [[2.94, 5.313, 9.825], [8.64, 5.703, 7.319], [1.93, 9.708, 8.975], [5.654, 4.928, 6.509], [6.681, 10.021, 8.618], [5.412, 0.444, 8.521], [10.487, 3.156, 11.303], [3.903, 6.312, 10.639], [1.605, 4.806, 9.046], [6.353, 4.644, 7.956], [8.553, 8.902, 7.201], [1.244, 2.373, 12.041], [1.719, 0.686, 8.3], [7.931, 10.441, 11.512], [7.518, 5.466, 12.286], [9.38, 0.356, 10.822], [4.315, 9.766, 8.261], [9.445, 2.026, 10.786], [2.967, 1.622, 5.731], [2.766, 3.223, 5.42], [8.082, 9.222, 8.698], [2.188, 3.916, 7.789], [7.716, 8.226, 10.0], [2.376, 1.693, 11.101], [8.873, 7.211, 5.172], [7.969, 4.474, 8.166], [9.904, 9.843, 5.16], [2.728, 4.519, 6.373], [6.195, 3.439, 11.248], [0.227, 0.651, 5.701], [0.451, 7.987, 6.541], [4.494, 1.259, 5.237], [3.595, 2.776, 11.198], [9.212, 10.242, 9.303], [7.985, 4.698, 9.79], [3.188, 8.716, 8.764], [1.726, 1.629, 9.618], [6.943, 8.327, 12.699], [8.563, 2.838, 5.778], [3.024, 0.225, 11.559], [8.208, 5.837, 5.748], [5.159, 1.348, 9.834], [2.876, 1.287, 7.325], [5.285, 1.184, 12.399], [8.455, 3.114, 7.392], [5.592, 3.574, 5.644], [9.935, 4.096, 12.517], [9.53, 8.482, 5.987], [0.432, 0.506, 7.316], [6.58, 5.996, 5.701], [1.726, 0.815, 5.038], [3.34, 6.326, 12.181], [4.114, 5.325, 6.635], [0.811, 6.047, 8.327], [7.326, 1.817, 5.362], [5.706, 8.33, 13.742], [3.024, 9.665, 15.561], [4.556, 10.287, 11.979], [7.073, 9.099, 11.252], [1.43, 6.865, 7.075], [5.134, 2.262, 11.16], [1.761, 5.754, 5.924], [6.801, 4.914, 10.93], [0.572, 4.08, 10.074], [8.563, 4.352, 5.092], [5.495, 5.882, 10.607], [5.712, 1.647, 7.476], [3.611, 7.839, 10.094], [5.797, 2.002, 5.905], [0.093, 10.24, 11.61], [2.737, 7.598, 7.706], [9.898, 2.016, 5.397], [8.196, 3.018, 22.148], [9.67, 10.017, 23.532], [0.069, 10.378, 18.306], [9.672, 3.017, 23.533], [1.833, 8.267, 22.429], [7.058, 8.249, 20.369], [0.466, 4.765, 23.9], [2.946, 6.517, 22.145], [9.67, 7.814, 19.662], [5.667, 6.519, 21.951], [8.525, 1.268, 23.961], [3.274, 4.767, 23.959], [8.194, 6.52, 22.149], [8.132, 3.091, 18.792], [6.22, 3.062, 19.693], [4.492, 6.317, 19.863], [0.465, 8.268, 23.903], [8.64, 4.933, 15.034], [5.666, 10.017, 21.952], [6.098, 9.948, 19.755], [2.472, 6.638, 14.812], [0.784, 6.502, 19.793], [0.419, 3.016, 21.945], [5.714, 1.267, 23.908], [2.948, 3.017, 22.144], [8.525, 8.269, 23.961], [4.42, 3.016, 23.535], [9.496, 1.298, 20.406], [7.083, 1.268, 22.436], [3.272, 1.268, 23.958], [5.29, 10.461, 17.384], [7.853, 10.002, 18.727], [7.084, 4.768, 22.435], [3.297, 3.064, 17.539], [7.992, 6.551, 19.411], [2.654, 9.902, 19.576], [0.417, 10.016, 21.946], [4.417, 4.318, 19.77], [0.417, 6.518, 21.946], [8.526, 4.77, 23.96], [9.515, 9.934, 19.882], [7.081, 8.268, 22.438], [1.835, 4.765, 22.429], [0.367, 1.12, 15.687], [2.351, 7.204, 16.843], [1.245, 10.193, 16.666], [2.78, 0.594, 17.798], [4.417, 10.017, 23.536], [1.696, 8.293, 20.403], [4.45, 1.552, 19.53], [8.348, 6.652, 17.373], [9.732, 6.664, 15.967], [1.834, 1.268, 22.429], [9.67, 6.518, 23.532], [6.806, 1.25, 20.385], [5.714, 4.766, 23.905], [5.885, 2.578, 17.603], [4.417, 6.516, 23.535], [5.669, 3.016, 21.951], [9.802, 3.175, 19.919], [0.427, 8.354, 15.919], [5.519, 9.506, 10.936], [3.272, 8.267, 23.957], [4.357, 8.881, 19.699], [0.465, 1.268, 23.9], [7.055, 4.844, 20.367], [0.718, 5.866, 16.976], [2.791, 6.361, 18.695], [2.604, 3.034, 19.519], [2.945, 10.017, 22.145], [8.194, 10.018, 22.148], [5.713, 8.267, 23.91], [9.634, 5.292, 19.735], [4.011, 4.357, 14.502], [6.03, 5.136, 16.335], [2.027, 8.728, 18.001], [0.765, 3.0, 18.632], [1.727, 4.72, 20.381], [4.403, 9.16, 13.145], [3.738, 5.906, 13.853], [8.934, 5.307, 13.318], [2.008, 1.232, 20.353], [5.973, 6.47, 18.689], [4.356, 1.59, 17.739], [8.368, 1.246, 16.89], [5.289, 6.801, 14.069], [4.595, 9.257, 16.243], [6.007, 9.128, 15.13], [1.561, 3.432, 15.58], [9.833, 6.752, 13.785], [4.369, 7.597, 16.73], [1.29, 8.65, 13.035]]}, "structure_after_r2SCAN": {"cell_angstrom": [10.5, 10.5, 29.0], "elements": "O O O Si O Si Si Si Si O O O Si O O Si O O Si O Si O O Si O Si O Si O Si O O O O O Si O O Si O Si O O O O O O Si O O O O O O O Si O Si Si Si Si O Si O O O O O Si O O O O Hf O Hf Hf O O O O O O O O O Hf Hf O O O Hf O Hf O O O O Hf O Hf O O O Hf O Hf Hf O O O O Hf Hf Hf O Hf Hf O Hf O O O Hf Hf Hf O O O Hf O Hf O O O O O O O O Hf O O O O O Ra O O O O Ge Ge O O Ge Ra O Ge O Ra O O Ra", "tags": "10100111100101111100001100001000111111010101001000010001111010110101010022122122122221112121112222212211211121221221111211112212122111212111122211111111111111111111", "positions_angstrom": [[2.952, 5.306, 9.765], [8.64, 5.703, 7.319], [1.966, 9.708, 8.948], [5.654, 4.928, 6.509], [6.681, 10.021, 8.618], [5.405, 0.432, 8.507], [10.479, 3.121, 11.258], [3.901, 6.296, 10.6], [1.603, 4.797, 9.037], [6.353, 4.644, 7.956], [8.553, 8.902, 7.201], [1.211, 2.342, 12.025], [1.719, 0.686, 8.3], [7.981, 10.355, 11.533], [7.454, 5.349, 12.288], [9.402, 0.333, 10.814], [4.336, 9.743, 8.184], [9.416, 2.004, 10.758], [2.967, 1.622, 5.731], [2.766, 3.223, 5.42], [8.082, 9.222, 8.698], [2.188, 3.916, 7.789], [7.724, 8.2, 9.96], [2.339, 1.636, 11.107], [8.873, 7.211, 5.172], [7.969, 4.474, 8.166], [9.904, 9.843, 5.16], [2.728, 4.519, 6.373], [6.168, 3.368, 11.171], [0.227, 0.651, 5.701], [0.451, 7.987, 6.541], [4.494, 1.259, 5.237], [3.553, 2.729, 11.205], [9.207, 10.24, 9.289], [7.976, 4.677, 9.784], [3.22, 8.713, 8.742], [1.706, 1.62, 9.609], [6.898, 8.2, 12.608], [8.563, 2.838, 5.778], [3.011, 0.177, 11.522], [8.208, 5.837, 5.748], [5.086, 1.315, 9.809], [2.876, 1.287, 7.325], [5.264, 1.126, 12.379], [8.455, 3.114, 7.392], [5.592, 3.574, 5.644], [9.945, 4.105, 12.422], [9.53, 8.482, 5.987], [0.432, 0.506, 7.316], [6.58, 5.996, 5.701], [1.726, 0.815, 5.038], [3.264, 6.302, 12.096], [4.114, 5.325, 6.635], [0.811, 6.047, 8.327], [7.326, 1.817, 5.362], [5.634, 8.175, 13.623], [2.926, 9.336, 15.358], [4.538, 10.227, 11.935], [7.077, 9.05, 11.228], [1.43, 6.865, 7.075], [5.082, 2.213, 11.153], [1.761, 5.754, 5.924], [6.765, 4.852, 10.912], [0.57, 4.047, 10.03], [8.563, 4.352, 5.092], [5.48, 5.835, 10.579], [5.712, 1.647, 7.476], [3.674, 7.826, 10.041], [5.797, 2.002, 5.905], [0.169, 10.264, 11.532], [2.737, 7.598, 7.706], [9.898, 2.016, 5.397], [7.996, 2.827, 21.832], [9.47, 9.826, 23.217], [-0.146, 10.227, 17.942], [9.472, 2.826, 23.217], [1.633, 8.076, 22.114], [6.856, 8.047, 20.066], [0.266, 4.574, 23.585], [2.746, 6.326, 21.829], [9.496, 7.64, 19.375], [5.467, 6.328, 21.635], [8.325, 1.077, 23.646], [3.074, 4.576, 23.643], [7.994, 6.329, 21.833], [7.944, 2.9, 18.445], [6.042, 2.865, 19.376], [4.384, 6.11, 19.6], [0.265, 8.077, 23.588], [8.78, 4.774, 14.941], [5.466, 9.826, 21.636], [5.943, 9.772, 19.424], [2.314, 6.299, 14.68], [0.612, 6.306, 19.376], [0.22, 2.825, 21.629], [5.514, 1.076, 23.592], [2.748, 2.826, 21.829], [8.326, 8.078, 23.646], [4.22, 2.825, 23.219], [9.302, 1.117, 20.122], [6.883, 1.077, 22.121], [3.073, 1.077, 23.642], [5.145, 10.269, 17.206], [7.695, 9.805, 18.438], [6.885, 4.577, 22.119], [3.132, 2.916, 17.26], [7.823, 6.383, 19.159], [2.519, 9.71, 19.336], [0.217, 9.825, 21.63], [4.24, 4.122, 19.491], [0.218, 6.327, 21.63], [8.326, 4.579, 23.645], [9.369, 9.768, 19.547], [6.881, 8.078, 22.122], [1.635, 4.574, 22.114], [0.266, 0.913, 15.311], [2.28, 7.09, 16.643], [1.101, 10.058, 16.395], [2.634, 0.44, 17.5], [4.217, 9.826, 23.22], [1.511, 8.114, 20.096], [4.258, 1.389, 19.254], [8.167, 6.594, 17.114], [9.63, 6.589, 15.856], [1.634, 1.077, 22.113], [9.47, 6.327, 23.217], [6.62, 1.064, 20.073], [5.515, 4.576, 23.59], [5.708, 2.364, 17.288], [4.218, 6.325, 23.22], [5.469, 2.825, 21.635], [9.6, 2.979, 19.565], [0.355, 8.214, 15.67], [5.548, 9.511, 10.886], [3.072, 8.076, 23.641], [4.208, 8.689, 19.42], [0.265, 1.077, 23.585], [6.876, 4.638, 20.069], [0.538, 5.9, 17.071], [2.709, 6.224, 18.455], [2.412, 2.858, 19.201], [2.745, 9.826, 21.83], [7.994, 9.827, 21.833], [5.513, 8.076, 23.594], [9.441, 5.103, 19.431], [4.004, 4.128, 14.206], [6.024, 4.904, 16.095], [1.878, 8.6, 17.764], [0.569, 2.832, 18.28], [1.534, 4.54, 20.05], [4.359, 9.036, 13.014], [3.661, 5.71, 13.726], [8.926, 5.268, 13.244], [1.809, 1.051, 20.038], [5.843, 6.225, 18.398], [4.174, 1.437, 17.468], [8.142, 1.0, 16.518], [5.193, 6.658, 13.932], [4.514, 9.04, 16.079], [5.954, 8.983, 14.995], [1.31, 3.316, 15.393], [9.665, 6.785, 13.649], [4.302, 7.378, 16.538], [1.27, 8.498, 12.974]]}, "run_times": ["melt and quench of 2 cells with the learned potential PET-MAD, 64 runs (164 atoms): 2,034 to 4,594 s each on 4 vCPUs (AMD EPYC, Intel Xeon).", "r²SCAN relaxation, 128 runs (164 atoms): 271 to 3,019 s each on 16 vCPUs (AMD EPYC, Intel Xeon).", "HSE06 single point, 4 runs (164 atoms): 438 to 837 s each on 16 vCPUs (AMD EPYC, Intel Xeon)."]}